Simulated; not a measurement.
{"series": "Ge in the voids of amorphous mononitrides", "what_changes": "the metal", "about": "These values are gathered from the members' own records, and the series may have further members that aren't given here. A pair of members is compared in the methods that have both. The methods disagree on it if two put it in opposite orders, each by more than any stated margin, and it's otherwise too close to tell if one is within that margin. Signs are counted likewise. A percentage is null where the mean size is within the margin. Agreement between methods doesn't show that they're right.", "quantities": [{"quantity": "the mean solution energy of an extra atom that was put into a void, against its element, in eV", "methods_and_checks": ["Plane-wave PAW DFT, on paths that a learned potential proposed, in cells of 100 to 120 atoms that learned potentials quenched. The other methods are single points on them, and PBEsol's and RPBE's are scaled to their own volumes. This missed its check. It rests on three loose measurements of Cu's activation energy, with a mark of 25% on average. The last probably includes the energy of solution, and our mean top over the element is 58% under it. We found no value that we could use for amorphous Ta–N, Ta–Si–N, Ti–Si–N, W–N or a carbide. In 32 scored cases in metallic glasses the same barrier was on average 53% off, and too low in all. So these single hops' barriers and rates shouldn't be taken for those of long-range diffusion. No solution energy was checked. Sites differ, so in nitrides and carbides a case's mean solution energy has a standard error of about 0.24 eV (34% of its typical size), and its mean barrier one of 0.23 eV (18%). In other hosts those are 0.16 eV (26%) and 0.18 eV (16%)."]}, {"quantity": "the mean barrier of the lowest single hop that was found from where it came to rest, in eV", "methods_and_checks": ["Plane-wave PAW DFT, on paths that a learned potential proposed, in cells of 100 to 120 atoms that learned potentials quenched. The other methods are single points on them, and PBEsol's and RPBE's are scaled to their own volumes. This missed its check. It rests on three loose measurements of Cu's activation energy, with a mark of 25% on average. The last probably includes the energy of solution, and our mean top over the element is 58% under it. We found no value that we could use for amorphous Ta–N, Ta–Si–N, Ti–Si–N, W–N or a carbide. In 32 scored cases in metallic glasses the same barrier was on average 53% off, and too low in all. So these single hops' barriers and rates shouldn't be taken for those of long-range diffusion. No solution energy was checked. Sites differ, so in nitrides and carbides a case's mean solution energy has a standard error of about 0.24 eV (34% of its typical size), and its mean barrier one of 0.23 eV (18%). In other hosts those are 0.16 eV (26%) and 0.18 eV (16%)."], "members": [{"member": "amorphous TiN", "note": "3 of 4 places gave a value. In 1 of 4 places it took a host atom's site. Its record has doubts on 1 of 4 places.", "r²SCAN": 1.12, "PBEsol": 1.14, "RPBE": 1.03}, {"member": "amorphous VN"}, {"member": "amorphous NbN", "note": "In 1 of 6 places it took a host atom's site. Its record has doubts on 1 of 6 places.", "r²SCAN": 1.76, "PBEsol": 1.81, "RPBE": 1.63}, {"member": "amorphous MoN", "note": "Its record has doubts on 2 of 6 places.", "PBEsol": 1.5, "RPBE": 1.37}, {"member": "amorphous TaN", "note": "In 2 of 6 places it took a host atom's site. Its record has doubts on 2 of 6 places.", "r²SCAN": 2.68, "PBEsol": 2.67, "RPBE": 2.46}, {"member": "amorphous WN", "note": "Its record has doubts on 2 of 6 places.", "r²SCAN": 1.58, "RPBE": 1.44}]}, {"quantity": "the mean energy at that hop's top, against the guest's element, in eV", "methods_and_checks": ["Plane-wave PAW DFT, on paths that a learned potential proposed, in cells of 100 to 120 atoms that learned potentials quenched. The other methods are single points on them, and PBEsol's and RPBE's are scaled to their own volumes. This missed its check. It rests on three loose measurements of Cu's activation energy, with a mark of 25% on average. The last probably includes the energy of solution, and our mean top over the element is 58% under it. We found no value that we could use for amorphous Ta–N, Ta–Si–N, Ti–Si–N, W–N or a carbide. In 32 scored cases in metallic glasses the same barrier was on average 53% off, and too low in all. So these single hops' barriers and rates shouldn't be taken for those of long-range diffusion. No solution energy was checked. Sites differ, so in nitrides and carbides a case's mean solution energy has a standard error of about 0.24 eV (34% of its typical size), and its mean barrier one of 0.23 eV (18%). In other hosts those are 0.16 eV (26%) and 0.18 eV (16%)."], "members": [{"member": "amorphous TiN", "note": "3 of 4 places gave a value. In 1 of 4 places it took a host atom's site. Its record has doubts on 1 of 4 places.", "r²SCAN": 2.32, "PBEsol": 1.97, "RPBE": 2.3}, {"member": "amorphous VN"}, {"member": "amorphous NbN", "note": "In 1 of 6 places it took a host atom's site. Its record has doubts on 1 of 6 places.", "r²SCAN": 3.04, "PBEsol": 2.62, "RPBE": 2.96}, {"member": "amorphous MoN"}, {"member": "amorphous TaN", "note": "In 2 of 6 places it took a host atom's site. Its record has doubts on 2 of 6 places.", "r²SCAN": 4.11, "PBEsol": 3.6, "RPBE": 3.91}, {"member": "amorphous WN", "note": "Its record has doubts on 2 of 6 places.", "r²SCAN": 2.88, "PBEsol": 2.28, "RPBE": 2.84}]}]}